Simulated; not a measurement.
{"title": "Selective deposition: binding and first reactions of MoOCl₄ [tetrachlorooxomolybdenum] on methylated amorphous SiO₂ (a model of SiOCH), with 2.8 Si–CH₃ and 1.4 OH per nm²", "notation": "A star marks what is bound to the surface.", "series": [{"series": "Selective deposition: MoOCl₄ [tetrachlorooxomolybdenum] on each surface", "what_changes": "the surface"}, {"series": "Selective deposition: each precursor on methylated amorphous SiO₂ (a model of SiOCH), with 2.8 Si–CH₃ and 1.4 OH per nm²", "what_changes": "the precursor"}], "method": {"slab": "The slab was cut from a glass that the learned potential PET-MAD-S 1.6 quenched from the melt, and that r²SCAN+rVV10 relaxed to zero stress. Its lower part is held, and the cut bonds there are capped with H or OH. That potential chose which silanols to condense, and CH₃ then took the place of four of the six OH that were left. One OH lies in the open, and the other is sheltered, on a Si that also bears a CH₃. r²SCAN+rVV10 relaxed that, and found none of a learned potential's annealed forms lower. For this record DFT relaxed all but the 34 held atoms of the slab's 109 (Si₂₉C₄H₂₀O₅₆), in a periodic cell of 12.05 by 12.04 Å at 91° (1.45 nm²) that is 30 Å high.", "dft": "Plane-wave PAW DFT, with a cutoff of 540 eV (around which the plane waves fade out), the Γ point alone, Gaussian smearing of 0.01 eV and a dipole correction. Each gas is one molecule in a box, at the same cutoff. Structures were converged on r²SCAN+rVV10's own forces, to 0.03 eV/Å unless a doubt says otherwise, by our optimiser, in which a learned potential only chooses the next point. Each energy is then a single point with a search for lower electronic states, magnetic ones included. The values in HSE06-D3(BJ), optB88-vdW, rev-vdW-DF2 and ωB97M-V are such single points on r²SCAN+rVV10's structures, and not those methods' own minima or saddles.", "search_for_poses": "Poses of the whole molecule were proposed by the learned potential PET-MAD-S 1.6.0 and another learned potential, from 208 starts and by brief heating. DFT relaxed 7 of the lowest. The bound state is the lowest that stayed whole, of those and of the reactions' own starts, and a lower one may exist.", "search_for_reactions": "The sorts of reaction were chosen by rule, from the molecule's groups and the face's sites. Each was searched with the potential PET-MAD (PET-MAD-S 1.6, learned from r²SCAN without spin), with D3(BJ) added, from many docked starts at a few sites of each kind and from the lowest poses, by climbing from half-made bonds and by driving them. A second search with a learned potential proposed further paths. DFT followed the likeliest paths of the likeliest sorts, going by their tops and by how firmly their products are held. A product is its own path's, and a lower one may lie at another site. A saddle has a negative curvature in DFT, and was followed down on both sides. No barrier was searched for between the gas, the bound state and a path's own start. A lower path, or another reaction altogether, may exist.", "warnings": "The optimiser's points go through the program's interface for dynamics, which can warn of a trajectory's energy whenever the search jumps to an unrelated structure. A real change of electronic state at a given structure shows against its single point, and is then listed as a doubt.", "states": "All of these are r²SCAN+rVV10's, unless a key names another method. An atom's number is its place in the cell, and a bonded neighbour is any atom within about 1.3 times the sum of the covalent radii, which at a saddle can be a mere contact. Energies count from the surface before the step, with any arriving gas far away. An imaginary wavenumber is from DFT's curvature along a direction that the optimiser's model gave, so its size is a lower limit. A slab's gap and edges are those of the whole thin slab at its k-points, surface states and underside included, so they aren't the material's own. Where a molecule has no bound empty level, its LUMO is a state of its box. The dipole is the whole cell's, and is positive where its positive end is on top. Lists of vibrations hold the other atoms still, and so can give a smaller imaginary one. Positions are those of the molecule and the atoms that hold it, with the vacuum along +z."}, "known_errors": ["This method's transition states missed our check against measurements: r²SCAN+rVV10 put 18 of 19, mostly of small molecules on silicon and metals, lower against the gas than experiments do, and was off by 0.38 eV on average (76% of their mean size, or 3.7 decades in a rate at 250 °C), and rev-vdW-DF2 by 0.30 eV (59%). A second check judged r²SCAN+rVV10's mean errors by pass marks that we fixed beforehand. Its measurements are mostly of small molecules, and its desorptions mostly of weakly bound ones, near 200 K. The 55 free-energy barriers to desorption from metals were 22% off, mostly too high, which passes, but is no better than guessing one value for all (rev-vdW-DF2 was 30% off, mostly too low, and misses). Without Au and Ag r²SCAN+rVV10's error is 32%, which would miss. The 31 on bare oxides and graphite were 18% off, which passes (rev-vdW-DF2 was 29% off, and misses). The 20 prefactors of desorption were 1.5 decades off, mostly too high, which only just passes, but is no better than guessing one value for all. The 16 free-energy barriers to a first reaction on metals were 26% off, mostly too low, which misses (rev-vdW-DF2 was 26% off, mostly too low, and misses). The 14 free-energy barriers to a layer's decomposition on metals were 51% off, mostly too high, which misses, and is no better than guessing one value for all (rev-vdW-DF2 was 50% off, and misses). The worst was four times too high, in a perfect layer that left its fragments no free site, and 3 more layers gave no value. The 10 chances that a precursor reacts at a collision were 4.2 decades off, too high in 8, which misses, and is no better than guessing one value for all (rev-vdW-DF2 was 4.0 decades off, too high in 8, and misses). About half of those references are our estimates from the dose that saturates a face, whereas the calculation is for its best site. The 12 chances that H₂ or CH₄ reacts at a collision with a metal were 1.6 decades off, too high in 12, which passes (rev-vdW-DF2 was 1.0 decades off, too high in 10, and passes). The 43 full layers' densities were 27% off, which misses. On metals the outcome was right for 42 of 43 molecules that react on heating, and 18 of 27 that leave whole, which misses. Another 5 of its slowest cases hadn't ended. No rate was checked for a precursor of Mo, Ru or Hf, on a native oxide, or for any precursor on a layer.", "In r²SCAN+rVV10, 39 bound states moved by 0.02 eV on average (1% of the binding), and by 0.2 eV at most. The tops of 34 fastest reactions moved by 0.11 eV (11% of the barrier): four were lower by 0.1 to 0.5 eV, and three were higher, the worst by 0.8 and 1.2 eV. Once a slower reaction's top fell by 0.5 eV, which made it the fastest. Both searches share their potentials and their rules for sites, so they can miss the same path.", "Outside the rates, energies are electronic ones, extrapolated to no smearing, with no zero-point, thermal or entropy terms and no spin–orbit coupling. They hold for this slab and coverage, and the slab's size wasn't varied for this case.", "The face is one ideal slab, without steps, defects or impurities other than any that its description names, and it carries one such molecule in each cell.", "These are calculated steps on ideal slabs, and no forecast of whether or where a film grows, even where the methods agree. A rule that we built on such steps called 22 of 50 published cases of selective deposition rightly (44%), where always saying “no selectivity” gets 25.", "The SiOCH slab may not be in its lowest form. "], "doubts": ["This is one patch of 1.5 nm² of one glass, whose sites differ from each other and from other patches'. It has strained small rings, and hollows about 5 Å deep. Its methyls are all on top, where a real low-k film also has them inside, and often pores."], "binding": {"value": {"quantity": "adsorption energy, which is negative where it binds. With its sign turned it's the barrier to desorption, if none lies in the way of adsorption", "eV": {"r²SCAN+rVV10": -0.8, "HSE06-D3(BJ)": -0.9, "optB88-vdW": -0.87, "rev-vdW-DF2": -0.66, "ωB97M-V": -0.86}, "agreement": "The slab's 5 methods with dispersion agree on the sign, and span 0.24 eV, or 30% of r²SCAN+rVV10's value."}, "relaxed_poses_above_the_lowest_in_r²SCAN+rVV10_eV": "0.00, 0.00, 0.01, 0.18, 0.21, 0.24, 0.25. These are the relaxations' own energies, before any search for a lower magnetic state.", "held_by": "1 bond between its Mo and the face's O and 1 hydrogen bond between its Cl and the face's H", "shortest_distances_Å": {"its Mo to the face's O": 2.5, "its Cl to the face's H": 2.5}, "states": {"the surface alone": {"bonded_neighbours_Å": {"O106": "H107 0.96, Si71 1.62", "H107": "O106 0.96"}, "bader_charges_e": {"O106": -1.43, "H107": 0.61}, "gap_eV": {"r²SCAN+rVV10": 6.29, "HSE06-D3(BJ)": 7.33}, "band_edges_from_the_vacuum_eV": {"r²SCAN+rVV10": {"highest_filled": -7.73, "lowest_empty": -1.43}, "HSE06-D3(BJ)": {"highest_filled": -8.57, "lowest_empty": -1.24}}, "dipole_e_Å": -0.13}, "the free molecule": {"bonded_neighbours_Å": {"Mo110": "O111 1.65, Cl115 2.29, Cl112 2.29, Cl114 2.29, Cl113 2.29"}, "bader_charges_e": {"Mo110": 2.39}, "homo_lumo_gap_eV": {"r²SCAN+rVV10": 1.66, "HSE06-D3(BJ)": 2.49}}, "the bound molecule": {"bonded_neighbours_Å": {"O106": "H107 0.97, Si71 1.65, Mo110 2.50", "H107": "O106 0.97", "Mo110": "O111 1.65, O106 2.50, Cl113 2.29, Cl115 2.29, Cl112 2.31, Cl114 2.34"}, "bader_charges_e": {"O106": -1.45, "H107": 0.62, "Mo110": 2.44, "sum over the atoms from the gas": -0.02}, "gap_eV": {"r²SCAN+rVV10": 1.74, "HSE06-D3(BJ)": 2.57}, "dipole_e_Å": -0.52}}, "vibrations": {"method": "r²SCAN+rVV10, harmonic, with imaginary wavenumbers written as negative", "moving_atoms": "HCl4MoO2", "zero_point_energy_less_the_reactants_eV": 0.03, "wavenumbers_per_cm": [3739, 1048, 986, 706, 400, 388, 378, 349, 319, 300, 269, 256, 242, 206, 179, 151, 136, 101, 77, 66, 53, 33, 22, 18]}, "positions_Å": "Si71 10.10 12.75 14.46; O106 11.07 12.93 15.79; H107 11.35 13.84 15.96; Mo110 11.37 11.95 18.07; O111 11.61 11.38 19.60; Cl112 9.19 12.71 18.30; Cl113 10.54 10.11 17.00; Cl114 12.02 14.18 18.34; Cl115 13.44 11.55 17.19"}, "reactions": [{"sort": "exchange of its Cl with the face's O–H", "equation": "O–H* + MoOCl₄ → O–MoOCl₃* + HCl", "reacting_bonds": {"where_the_path's_search_began": "at an OH bonded to one Si, with that group's own hydrogen", "bonds_to_form": ["H107–Cl113", "Mo110–O106"], "bonds_to_break": ["O106–H107"], "bonds_free_to_break_or_stay": ["Mo110–Cl113"]}, "outcome": "One saddle was found on the path.", "clusters": "A value “on a cluster” is the slab's in ωB97M-V, plus the named method's less ωB97M-V's on H4Cl4MoO2Si, which is cut from each structure around the reacting atoms, with H on its 3 cut bonds. A gas is its own cluster. Those runs are the DFT code's, all-electron and scalar-relativistic, with the functionals in x2c-TZVPPall with added diffuse functions, and with no counterpoise correction. CCSD(T) is on restricted Hartree–Fock orbitals, with a frozen core and frozen natural orbitals, in x2c-TZVPPall, and MP2 adds the step to x2c-QZVPPall with diffuse functions, without extrapolating. Whatever the cluster leaves out, such as most of a molecule's binding by dispersion, stays the hybrid's. As a test of the cut, the change from r²SCAN+rVV10 to ωB97M-V in the barrier differs by 0.02 eV between cluster and slab, or 5% of that value.", "values": [{"quantity": "barrier, from the bound molecule to the highest saddle", "eV": {"r²SCAN+rVV10": 0.69, "HSE06-D3(BJ)": 0.73, "optB88-vdW": 0.68, "rev-vdW-DF2": 0.66, "ωB97M-V": 0.83}, "agreement": "The slab's 5 methods with dispersion span 0.17 eV, or 25% of r²SCAN+rVV10's value."}, {"quantity": "energy of the highest saddle, from the reactants apart", "eV": {"r²SCAN+rVV10": -0.11, "HSE06-D3(BJ)": -0.16, "optB88-vdW": -0.18, "rev-vdW-DF2": 0.0, "ωB97M-V": -0.03}, "agreement": "The slab's 5 methods with dispersion span 0.18 eV, or 164% of r²SCAN+rVV10's value."}, {"quantity": "reaction energy with all the products on the surface, from the reactants apart", "eV": {"r²SCAN+rVV10": -0.5, "HSE06-D3(BJ)": -0.6, "optB88-vdW": -0.59, "rev-vdW-DF2": -0.37, "ωB97M-V": -0.61}, "agreement": "The slab's 5 methods with dispersion agree on the sign, and span 0.24 eV, or 48% of r²SCAN+rVV10's value."}, {"quantity": "reaction energy with the by-product in the gas, from the reactants apart", "eV": {"r²SCAN+rVV10": -0.24, "HSE06-D3(BJ)": -0.42, "optB88-vdW": -0.36, "rev-vdW-DF2": -0.21, "ωB97M-V": -0.36}, "agreement": "The slab's 5 methods with dispersion agree on the sign, and span 0.21 eV, or 88% of r²SCAN+rVV10's value."}, {"quantity": "desorption energy of the by-product, which includes the surface's relaxation afterwards, with no barrier searched for", "eV": {"r²SCAN+rVV10": 0.25, "HSE06-D3(BJ)": 0.18, "optB88-vdW": 0.22, "rev-vdW-DF2": 0.17, "ωB97M-V": 0.25}, "agreement": "The slab's 5 methods with dispersion agree on the sign, and span 0.08 eV, or 32% of r²SCAN+rVV10's value."}], "notes": ["CCSD(T) on a cluster gave no energy for the arriving gas. Its T₁ diagnostic of 0.026 is too large for one reference to be trusted."], "states": [{"state": "the path's start", "is": "a minimum", "energy_eV": -0.5, "lengths_Å": {"H107–Cl113": 2.27, "Mo110–O106": 2.29, "O106–H107": 0.97, "Mo110–Cl113": 2.44}, "bonded_neighbours_Å": {"O106": "H107 0.97, Si71 1.66, Mo110 2.29", "H107": "O106 0.97", "Mo110": "O111 1.67, O106 2.29, Cl114 2.23, Cl115 2.30, Cl112 2.31, Cl113 2.44", "Cl113": "Mo110 2.44"}, "bader_charges_e": {"O106": -1.43, "H107": 0.63, "Mo110": 2.45, "Cl113": -0.59, "sum over the atoms from the gas": -0.07}, "gap_eV": {"r²SCAN+rVV10": 1.42, "HSE06-D3(BJ)": 2.3}, "dipole_e_Å": -0.47}, {"state": "the saddle", "is": "a saddle", "energy_eV": -0.11, "lengths_Å": {"H107–Cl113": 1.52, "Mo110–O106": 2.04, "O106–H107": 1.25, "Mo110–Cl113": 2.81}, "angles_deg": {"O106–H107–Cl113": 149, "Mo110–Cl113–H107": 58, "H107–O106–Mo110": 89, "Cl113–Mo110–O106": 65}, "imaginary_wavenumber_per_cm": 688, "bonded_neighbours_Å": {"O106": "H107 1.25, Si71 1.65, Mo110 2.04", "H107": "O106 1.25, Cl113 1.52", "Mo110": "O111 1.65, O106 2.04, Cl114 2.25, Cl115 2.29, Cl112 2.30, Cl113 2.81", "Cl113": "H107 1.52, Mo110 2.81"}, "bader_charges_e": {"O106": -1.4, "H107": 0.53, "Mo110": 2.5, "Cl113": -0.58}, "gap_eV": {"r²SCAN+rVV10": 1.5, "HSE06-D3(BJ)": 2.41}, "dipole_e_Å": -0.4}, {"state": "the path's end", "is": "a minimum", "energy_eV": -0.5, "lengths_Å": {"H107–Cl113": 1.29, "Mo110–O106": 1.87, "O106–H107": 3.01, "Mo110–Cl113": 3.26}, "bonded_neighbours_Å": {"O106": "Si71 1.63, Mo110 1.87", "H107": "Cl113 1.29", "Mo110": "O111 1.65, O106 1.87, Cl114 2.29, Cl115 2.30, Cl112 2.32", "Cl113": "H107 1.29"}, "bader_charges_e": {"O106": -1.34, "H107": 0.34, "Mo110": 2.54, "Cl113": -0.33}, "gap_eV": {"r²SCAN+rVV10": 2.03, "HSE06-D3(BJ)": 2.89}, "dipole_e_Å": -0.55}, {"state": "the surface after the step", "is": "a minimum", "lengths_Å": {"Mo110–O106": 1.86}, "bonded_neighbours_Å": {"O106": "Si71 1.63, Mo110 1.86", "Mo110": "O111 1.65, O106 1.86, Cl114 2.30, Cl115 2.30, Cl112 2.31"}, "bader_charges_e": {"O106": -1.32, "Mo110": 2.53}, "gap_eV": {"r²SCAN+rVV10": 2.03, "HSE06-D3(BJ)": 2.92}, "band_edges_from_the_vacuum_eV": {"r²SCAN+rVV10": {"highest_filled": -7.79, "lowest_empty": -5.76}, "HSE06-D3(BJ)": {"highest_filled": -8.41, "lowest_empty": -5.49}}, "dipole_e_Å": -0.4}, {"state": "the leaving gas", "is": "a molecule of HCl", "lengths_Å": {"H107–Cl113": 1.28}, "bonded_neighbours_Å": {"H107": "Cl113 1.28", "Cl113": "H107 1.28"}, "bader_charges_e": {"H107": 0.29, "Cl113": -0.29}, "homo_lumo_gap_eV": {"r²SCAN+rVV10": 7.77, "HSE06-D3(BJ)": 8.29}}], "vibrations_at_its_top": {"method": "r²SCAN+rVV10, harmonic, with imaginary wavenumbers written as negative", "moving_atoms": "HCl4MoO2", "zero_point_energy_less_the_reactants_eV": -0.11, "wavenumbers_per_cm": [1385, 1046, 899, 813, 575, 434, 390, 364, 339, 284, 277, 230, 180, 170, 149, 134, 119, 88, 67, 61, 33, 23, 16, -667]}, "positions_Å": {"the saddle": "Si71 10.27 0.71 14.46; O106 11.16 0.93 15.83; H107 10.92 1.81 16.68; Mo110 11.95 -0.23 17.31; O111 12.30 -1.55 16.38; Cl112 9.76 -0.79 17.77; Cl113 10.99 2.28 18.13; Cl114 12.59 -0.79 19.39; Cl115 13.87 0.95 16.94", "the surface after the step": "Si71 10.29 0.70 14.45; O106 11.21 0.89 15.78; Mo110 12.22 0.20 17.18; O111 12.27 -1.42 16.88; Cl112 10.35 0.53 18.49; Cl114 13.44 0.40 19.12; Cl115 14.06 1.07 16.11"}}, {"sort": "addition of the face's O–H to its oxo ligand", "equation": "O–H* + MoOCl₄ → O–MoCl₄(OH)*", "reacting_bonds": {"where_the_path's_search_began": "at an OH bonded to one Si, with that group's own hydrogen", "bonds_to_form": ["H107–O111", "Mo110–O106"], "bonds_to_break": ["O106–H107"]}, "outcome": "Two saddles were found on the path.", "values": [{"quantity": "barrier, from the bound molecule to the highest saddle", "eV": {"r²SCAN+rVV10": 1.41, "HSE06-D3(BJ)": 1.57, "optB88-vdW": 1.33, "rev-vdW-DF2": 1.28, "ωB97M-V": 1.81}, "agreement": "The slab's 5 methods with dispersion span 0.53 eV, or 38% of r²SCAN+rVV10's value."}, {"quantity": "energy of the highest saddle, from the reactants apart", "eV": {"r²SCAN+rVV10": 0.61, "HSE06-D3(BJ)": 0.67, "optB88-vdW": 0.47, "rev-vdW-DF2": 0.62, "ωB97M-V": 0.96}, "agreement": "The slab's 5 methods with dispersion agree on the sign, and span 0.49 eV, or 80% of r²SCAN+rVV10's value."}, {"quantity": "reaction energy with all the products on the surface, from the reactants apart", "eV": {"r²SCAN+rVV10": 0.0, "HSE06-D3(BJ)": 0.05, "optB88-vdW": -0.11, "rev-vdW-DF2": 0.08, "ωB97M-V": 0.3}, "agreement": "The slab's 5 methods with dispersion disagree on the sign, and span 0.41 eV."}], "notes": ["HSE06-D3(BJ)'s values are less sure, since the program warned of saddle 2 (dispersion reference change)."], "states": [{"state": "saddle 2", "is": "a saddle", "energy_eV": 0.61, "lengths_Å": {"H107–O111": 1.14, "Mo110–O106": 2.12, "O106–H107": 1.31}, "angles_deg": {"O106–H107–O111": 129, "H107–O106–Mo110": 72}, "imaginary_wavenumber_per_cm": 1151, "bonded_neighbours_Å": {"O106": "Si71 1.63, Mo110 2.12", "H107": "O111 1.14, Mo110 2.12", "Mo110": "O111 1.78, O106 2.12, H107 2.12, Cl115 2.26, Cl114 2.29, Cl112 2.31, Cl113 2.31", "O111": "H107 1.14, Mo110 1.78"}, "bader_charges_e": {"O106": -1.41, "H107": 0.64, "Mo110": 2.46, "O111": -0.87, "sum over the atoms from the gas": -0.08}, "gap_eV": {"r²SCAN+rVV10": 1.78, "HSE06-D3(BJ)": 2.61}, "dipole_e_Å": -0.25}, {"state": "the path's end", "is": "a minimum", "energy_eV": 0.0, "lengths_Å": {"H107–O111": 0.97, "Mo110–O106": 1.85, "O106–H107": 3.21}, "bonded_neighbours_Å": {"O106": "Si71 1.64, Mo110 1.85", "H107": "O111 0.97", "Mo110": "O106 1.85, O111 1.86, Cl114 2.28, Cl115 2.30, Cl112 2.32, Cl113 2.38", "O111": "H107 0.97, Mo110 1.86"}, "bader_charges_e": {"O106": -1.27, "H107": 0.63, "Mo110": 2.56, "O111": -1.0, "sum over the atoms from the gas": -0.23}, "gap_eV": {"r²SCAN+rVV10": 1.91, "HSE06-D3(BJ)": 2.75}, "dipole_e_Å": -0.53}]}], "rates": {"about": "Rates are by transition-state theory, from each named method's energies on r²SCAN+rVV10's structures, with a value for each temperature. The spread is the range of the methods' logarithms. rev-vdW-DF2 and optB88-vdW are close kin, so their agreement shows little. Gases are ideal, with their translation, rigid rotation, symmetry number and spin. Calculated vibrations are r²SCAN+rVV10's harmonic ones, of the whole molecule and of the surface's light atoms that it engages. A small imaginary one counts as real, and any under 50 cm⁻¹ is raised to that. Estimated vibrations come from a rule of ours, which turns a gas's rigid motions into soft vibrations and is fitted to calculated ones, so their prefactors are only typical ones. On 919 calculated states, most of them outside that fit, it misses the free energy's thermal part by 12% on average (about 13-fold in a rate at 280 °C), and by far more with bulky ligands, so it's shifted to match a like calculated state where there is one. Every site is taken to cover 0.2 nm², to match the calculated one, to ignore its neighbours and to trap each molecule that strikes it while it's empty. Desorption follows from that by detailed balance. “At once” marks a constant over kT/h, about 10¹³ s⁻¹, where this theory fails and no spread is given. A reaction's rate is how fast an unreacted site is converted for good, if that were its only reaction. A product can fall back until its by-product leaves, or until a further step uses it up, which is assumed to take a second. Only the time that a site spends unreacted is counted, so a rate can exceed that step's. The rate includes the wait for a molecule, so it can't exceed the collisions, and methods that all reach that limit may still differ on the barrier. Tunnelling, other conformers and a weakly bound molecule's free gliding are left out, so the spread isn't the whole error. These are single steps on an ideal face, and not rates of growth.", "celsius": [150, 250, 350, 450], "gas_pressure_Pa": 10, "log10_collisions_with_a_site_per_second": [4.2, 4.2, 4.1, 4.1], "the_whole_molecule": {"vibrations": "calculated", "entropy_of_adsorption_J_per_mol_K_at_250_C_and_1_bar": -182, "desorption": {"log10_prefactor_per_second_at_250_C": 17.4, "arrhenius_activation_energy_eV_at_250_C": {"r²SCAN+rVV10": 0.69, "rev-vdW-DF2": 0.55, "optB88-vdW": 0.75, "HSE06-D3(BJ)": 0.79, "ωB97M-V": 0.74}, "log10_rate_constant_per_second": {"r²SCAN+rVV10": [9.2, 10.8, 11.9, 12.6], "rev-vdW-DF2": [10.9, 12.2, 13.0, "at once"], "optB88-vdW": [8.4, 10.2, 11.3, 12.1], "HSE06-D3(BJ)": [8.1, 9.9, 11.1, 11.9], "ωB97M-V": [8.6, 10.3, 11.4, 12.2], "spread": [2.8, 2.3, 1.9, null]}}, "log10_share_of_sites_taken_if_it_did_not_react": {"r²SCAN+rVV10": [-5.0, -6.7, -7.7, -8.5], "rev-vdW-DF2": [-6.7, -8.0, -8.9, -9.5], "optB88-vdW": [-4.2, -6.0, -7.2, -8.0], "HSE06-D3(BJ)": [-3.8, -5.7, -6.9, -7.8], "ωB97M-V": [-4.3, -6.1, -7.3, -8.1], "spread": [2.9, 2.3, 2.0, 1.7]}}, "reactions": [{"equation": "O–H* + MoOCl₄ → O–MoOCl₃* + HCl", "vibrations": "calculated", "over_its_transition_state_from_the_bound_molecule": {"log10_prefactor_per_second_at_250_C": 12.6, "arrhenius_activation_energy_eV_at_250_C": {"r²SCAN+rVV10": 0.55, "rev-vdW-DF2": 0.52, "optB88-vdW": 0.55, "HSE06-D3(BJ)": 0.6, "ωB97M-V": 0.69}, "log10_rate_constant_per_second": {"r²SCAN+rVV10": [6.0, 7.3, 8.1, 8.8], "rev-vdW-DF2": [6.4, 7.6, 8.4, 9.0], "optB88-vdW": [6.1, 7.3, 8.2, 8.8], "HSE06-D3(BJ)": [5.5, 6.9, 7.8, 8.5], "ωB97M-V": [4.4, 5.9, 7.0, 7.8], "spread": [2.0, 1.7, 1.4, 1.2]}}, "log10_reverse_rate_constant_per_second": {"r²SCAN+rVV10": [8.3, 9.0, 9.5, 9.8], "rev-vdW-DF2": [8.4, 9.1, 9.6, 9.9], "optB88-vdW": [8.1, 8.8, 9.3, 9.7], "HSE06-D3(BJ)": [7.7, 8.5, 9.1, 9.5], "ωB97M-V": [5.9, 7.1, 7.9, 8.5], "spread": [2.5, 2.0, 1.7, 1.4]}, "desorption_of_its_by_product": "at once", "log10_chance_that_a_colliding_molecule_reacts_before_it_leaves": {"r²SCAN+rVV10": [-3.2, -3.5, -3.7, -3.8], "rev-vdW-DF2": [-4.5, -4.6, -4.6, -4.6], "optB88-vdW": [-2.3, -2.8, -3.1, -3.3], "HSE06-D3(BJ)": [-2.6, -3.0, -3.3, -3.5], "ωB97M-V": [-4.2, -4.3, -4.4, -4.4], "spread": [2.2, 1.8, 1.5, 1.3]}, "log10_rate_per_site_per_second_if_it_were_the_only_reaction": {"r²SCAN+rVV10": [1.0, 0.6, 0.4, 0.3], "rev-vdW-DF2": [-0.3, -0.4, -0.5, -0.5], "optB88-vdW": [1.9, 1.3, 1.0, 0.8], "HSE06-D3(BJ)": [1.7, 1.2, 0.8, 0.6], "ωB97M-V": [0.0, -0.2, -0.3, -0.3], "spread": [2.2, 1.7, 1.5, 1.3]}}, {"equation": "O–H* + MoOCl₄ → O–MoCl₄(OH)*", "note": "By r²SCAN+rVV10 at 150 °C its product mostly falls back, so its rate rests on the assumed further step, and would be higher if that is quicker.", "vibrations": "calculated and estimated", "over_its_transition_state_from_the_bound_molecule": {"log10_prefactor_per_second_at_250_C": 12.6, "log10_rate_constant_per_second": {"r²SCAN+rVV10": [-2.6, 0.3, 2.3, 3.7], "rev-vdW-DF2": [-1.0, 1.6, 3.3, 4.6], "optB88-vdW": [-1.7, 1.1, 2.9, 4.3], "HSE06-D3(BJ)": [-4.5, -1.2, 1.0, 2.6], "ωB97M-V": [-7.3, -3.5, -0.9, 0.9], "spread": [6.3, 5.1, 4.2, 3.7]}}, "log10_rate_per_site_per_second_if_it_were_the_only_reaction": {"r²SCAN+rVV10": [-13.5, -13.6, -13.7, -13.7], "rev-vdW-DF2": [-14.5, -14.4, -14.3, -14.3], "optB88-vdW": [-12.2, -12.5, -12.8, -12.9], "HSE06-D3(BJ)": [-14.1, -14.1, -14.1, -14.1], "ωB97M-V": [-17.1, -16.5, -16.1, -15.8], "spread": [4.9, 4.0, 3.3, 2.9]}}]}, "run_times": ["placing of the adsorbate's starts, by geometry alone: 2 s on 4 vCPUs (AMD EPYC).", "relaxations with a learned potential, and not DFT, 2 runs (115 atoms): 2 to 37 s each on one shared H100.", "anneals by molecular dynamics, and relaxations with a learned potential, and not DFT, 3 runs (113 to 115 atoms): 39 to 73 s each on one shared H100.", "search for poses with the learned potential PET-MAD-S 1.6.0 and D3 (115 atoms): 1,719 s on 16 vCPUs (AMD EPYC).", "r²SCAN+rVV10 relaxation, with the learned potential PET-MAD choosing the steps, 14 runs (109 to 115 atoms): 37 to 135 s each on 16 vCPUs (AMD EPYC, Intel Xeon).", "r²SCAN+rVV10 single point, with a search for lower electronic states, 16 runs (109 to 115 atoms): 43 to 266 s each on 16 vCPUs (AMD EPYC, Intel Xeon).", "r²SCAN+rVV10 relaxation of a molecule in the DFT code, with the learned potential PET-MAD choosing the steps, 2 runs (2 to 6 atoms): 9 to 19 s each on 8 vCPUs (AMD EPYC).", "r²SCAN+rVV10 single point of a molecule in the DFT code, with a search for lower electronic states, 2 runs (2 to 6 atoms): 11 to 23 s each on 8 vCPUs (AMD EPYC).", "search for the step's paths with the learned potential PET-MAD and D3(BJ), 2 runs (115 atoms): 2,757 to 2,974 s each on 16 vCPUs (AMD EPYC).", "first guesses at the step's saddles with the learned potential PET-MAD and D3(BJ), 2 runs (115 atoms): 295 to 381 s each on 16 vCPUs (AMD EPYC).", "searches for saddles and their ends with a learned potential, and not DFT, 6 runs (115 atoms): 27 to 162 s each on one shared H100.", "turning groups about their bonds, with no energies, 2 runs: 2 s each on 4 vCPUs (Intel Xeon).", "checks of the proposed structures with the learned potential PET-MAD and D3(BJ), 2 runs (115 atoms): 442 to 471 s each on 8 vCPUs (Intel Xeon).", "r²SCAN+rVV10 search for saddles and their ends in the DFT code, with the learned potential PET-MAD choosing the steps, 2 runs (115 atoms): 1,763 to 3,134 s each on 16 vCPUs (AMD EPYC, Intel Xeon).", "rev-vdW-DF2 single point of a molecule in the DFT code, with a search for lower electronic states, 2 runs (2 to 6 atoms): 10 to 56 s each on 8 vCPUs (AMD EPYC, Intel Xeon).", "optB88-vdW single point of a molecule in the DFT code, with a search for lower electronic states, 2 runs (2 to 6 atoms): 10 to 19 s each on 8 vCPUs (AMD EPYC).", "HSE06-D3(BJ) single point of a molecule in the DFT code, with a search for lower electronic states, 2 runs (2 to 6 atoms): 10 to 29 s each on 8 vCPUs (AMD EPYC).", "ωB97M-V single point of a molecule in the DFT code, with a search for lower electronic states, 2 runs (2 to 6 atoms): 26 to 63 s each on 8 vCPUs (AMD EPYC).", "rev-vdW-DF2 single point, with a search for lower electronic states, 2 runs (109 to 115 atoms): 36 to 115 s each on 16 vCPUs (AMD EPYC, Intel Xeon).", "optB88-vdW single point, with a search for lower electronic states, 2 runs (109 to 115 atoms): 33 to 46 s each on 16 vCPUs (AMD EPYC).", "HSE06-D3(BJ) single point, with a search for lower electronic states (109 atoms): 15 s on one H200.", "ωB97M-V single point, with a search for lower electronic states (109 atoms): 31 s on one H200.", "rev-vdW-DF2 single points on 4 structures in the DFT code, with a search for lower electronic states (115 atoms): 192 s on 16 vCPUs (AMD EPYC).", "optB88-vdW single points on 4 structures in the DFT code, with a search for lower electronic states (115 atoms): 206 s on 16 vCPUs (Intel Xeon).", "HSE06-D3(BJ) single points on 4 structures in the DFT code, with a search for lower electronic states (115 atoms): 53 s on one H100.", "ωB97M-V single points on 4 structures in the DFT code, with a search for lower electronic states (115 atoms): 119 s on one H100.", "rev-vdW-DF2 single points on 5 structures in the DFT code, with a search for lower electronic states (115 atoms): 342 s on 16 vCPUs (Intel Xeon).", "optB88-vdW single points on 5 structures in the DFT code, with a search for lower electronic states (115 atoms): 577 s on 16 vCPUs (Intel Xeon).", "HSE06-D3(BJ) single points on 5 structures in the DFT code, with a search for lower electronic states (115 atoms): 71 s on one H100.", "ωB97M-V single points on 5 structures in the DFT code, with a search for lower electronic states (115 atoms): 149 s on one H100.", "r²SCAN+rVV10 force constants by finite differences in the DFT code, 5 runs (109 to 115 atoms): 136 to 1,718 s each on 16 vCPUs (AMD EPYC, Intel Xeon).", "r²SCAN+rVV10 force constants by finite differences in the DFT code, 2 runs (2 to 6 atoms): 31 to 155 s each on 8 vCPUs (AMD EPYC).", "HSE06-D3(BJ) single point, with a search for lower electronic states (115 atoms): 15 s on one H100.", "ωB97M-V single point, with a search for lower electronic states (115 atoms): 35 s on one H100.", "single points of a molecule or a capped cluster in HSE06-D3(BJ), ωB97M-V, r²SCAN+rVV10, in a triple-zeta basis, in the DFT code, 7 runs (2 to 12 atoms): 3 to 16 s each on 8 vCPUs (AMD EPYC).", "CCSD(T) of a molecule or a capped cluster in a triple-zeta basis, with MP2 in a quadruple-zeta one, in the DFT code, 2 runs (2 to 6 atoms): 3 to 6 s each on 8 vCPUs (AMD EPYC).", "CCSD(T) of a molecule or a capped cluster in a triple-zeta basis, with MP2 in a quadruple-zeta one, in the DFT code, 5 runs (6 to 12 atoms): 26 to 224 s each on 16 vCPUs (AMD EPYC, Intel Xeon)."]}